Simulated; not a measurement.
{"formula": "Y2CoRhB2N2", "space_group": "P-4m2", "property": "magnetic ground state among collinear orders", "method": {"name": "r²SCAN", "program": "dft", "known_error": "On metals of V to Ni other than oxides and halides in our tests, it told rightly whether a magnet has a net moment or is an antiferromagnet in 82 of 96, made strong magnets' net moments 14% too large on average, and gave moments to 13 of 22 that have no magnetic order. Its competing phases and elements may have used any of our builds. Put on one zero, their energies agreed within 0.13 meV per atom in nine of ten, but about one magnetic run in fifty ended in another state."}, "notes": ["The moments are spins alone, and a site's is that within a sphere whose radius is about 0.4 of its atom's shortest bond.", "Moments that are too large can reverse the polarisation's sign, as they do in iron.", "In our tests r²SCAN made most magnetic metals' net moments too large, a few by over half. A weak moment can be several times too large, and even a large one may not be real."], "caution": "Some of these results are doubtful; see the notes after them.", "structure": {"cell": {"a": 3.559, "c": 7.515}, "sites": [["Y", "2g", 0, 0.5, 0.3355], ["Co", "1a", 0, 0, 0], ["Rh", "1b", 0.5, 0.5, 0], ["B", "2g", 0, 0.5, 0.8452], ["N", "2g", 0, 0.5, 0.6453]], "relaxed_in": "r²SCAN", "starting_structure": "a calculated one from the Open Quantum Materials Database"}, "values": {"magnetic_order": "ferromagnetic", "kind_of_order_is_decided_in_this_method": false, "net_moment_μB_per_formula_unit": 0.16, "magnetisation_T": 0.02, "site_moments_μB": {"Co": 0.2}, "spin_polarisation_at_fermi_level_percent": -27, "list_of_orders": [{"order": "parallel spins", "energy_meV_per_magnetic_atom": 0}, {"order": "spins opposed in all of the Co–Co pairs at 7.52 Å", "energy_meV_per_magnetic_atom": 0.9}, {"order": "no moments", "energy_meV_per_magnetic_atom": 3.1}]}, "ground_state": {"method": "r²SCAN", "program": "dft", "energy_above_hull_meV_per_atom": 1}, "notes_on_the_results": {"notes": ["By their coarse meshes of k-points, the list's energies can be several meV off.", "The polarisation is averaged over about 0.1 eV, and is negative since it favours the minority spin.", "The magnetic order is undecided, since the lowest states are too close to rank with confidence. The values are for one of them. DFT often gives a metal weak moments that the real one lacks, so this one's may not be real.", "This is the lowest state found from seven collinear starts. The list's distances and energies, per Co, are from rougher runs with fewer k-points, on the structure relaxed from parallel spins. With the full k-points, and relaxed only where that promised a gain, the best other state lies 0.5 meV per Co higher."]}}